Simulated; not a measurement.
{"series": "Sr on Ge's site in different crystals", "what_changes": "the host, in order of its band gap", "about": "These values are gathered from the members' own records, and the series may have further members that aren't given here. A pair of members is compared in the methods that have both. The methods disagree on it if two put it in opposite orders, each by more than any stated margin, and it's otherwise too close to tell if one is within that margin. Signs are counted likewise. A percentage is null where the mean size is within the margin. Agreement between methods doesn't show that they're right.", "quantities": [{"quantity": "the donor level, at which it stops being positive, in eV below the conduction-band bottom", "methods_and_checks": ["Each member is one guest atom in a supercell at one k-point, corrected for the cell's size, and usually by a larger cell in r²SCAN, which in narrow gaps has four. With VASP its structures were searched for in PBEsol and relaxed in r²SCAN, with rVV10 where that is named. The hybrids HSE06 and DD-RSH-CAM, in our DFT code, start mainly from those and from each other's, and r²SCAN's levels are set against HSE06's band edges, so the three aren't independent. Spin–orbit coupling is left out. Where an element has several sites, members may be on different ones. A value that isn't settled is left out, and the members' own records have further doubts. On 104 measured levels r²SCAN was 14% of the gap off on average, which passed our mark. It missed on 3d metals on a site and in Ge. On 105 measured levels HSE06 was 13% of the gap off on average, which passed our mark. It missed on 3d metals on a site, on interstitials and in Ge. On 98 measured levels DD-RSH-CAM was 16% of the gap off on average, which passed our mark. It missed on 3d metals on a site, on interstitials, in Ge, on single acceptors, on interstitial hydrogen and on 3d metals. The tests of the method as it's run here weren't blind: the calculation, and our rules for which values count, were refined after results on those cases had been seen, though nothing was fitted to them. In earlier blind tests against measurement, all three passed our mark on hydrogen and missed it on single donors, and r²SCAN passed it on 3d metals and missed it on single acceptors. A level in the gap is never negative, so the tally of signs says nothing here."], "members": [{"member": "Ge (Fd-3m)", "note": "None is counted, though there may be one, in each method."}, {"member": "GeTe (R3m)", "note": "None was found in each method."}, {"member": "GeSi3 (P-4m2)", "note": "None is counted, though there may be one, in r²SCAN.", "HSE06": 0.68, "DD-RSH-CAM": 0.66}, {"member": "GeSi (F-43m)", "note": "None is counted, though there may be one, in each method."}, {"member": "GeSe (Pnma)", "note": "None was found in each method."}, {"member": "Ge4Se3S (P-1)", "note": "None was found in each method."}, {"member": "Ge4SeS3 (P-1)", "note": "None was found in each method."}, {"member": "GeSe2 (I-42d)", "note": "It is (+2/0) in HSE06 and DD-RSH-CAM.", "r²SCAN+rVV10": 1.89, "HSE06": 1.96, "DD-RSH-CAM": 2.18}, {"member": "GeO2 (P4_2/mnm)", "note": "None is counted, though there may be one, in each method."}], "agreement": {"margin": 0.05, "all methods": {"on_each_member's_sign": {"agree": 2, "disagree": 0}, "on_each_pair's_order": {"agree": 1, "disagree": 0}}, "DD-RSH-CAM against HSE06": {"on_each_member's_sign": {"agree": 2, "disagree": 0}, "on_each_pair's_order": {"agree": 1, "disagree": 0}, "mean_difference": 0.1, "mean_absolute_difference_as_percent_of_the_mean_size": 9.1, "mean_absolute_difference_in_changes_between_members_as_percent_of_their_mean_size": 18.8}}}, {"quantity": "the acceptor level, at which it turns negative, in eV above the valence-band top", "methods_and_checks": ["Each member is one guest atom in a supercell at one k-point, corrected for the cell's size, and usually by a larger cell in r²SCAN, which in narrow gaps has four. With VASP its structures were searched for in PBEsol and relaxed in r²SCAN, with rVV10 where that is named. The hybrids HSE06 and DD-RSH-CAM, in our DFT code, start mainly from those and from each other's, and r²SCAN's levels are set against HSE06's band edges, so the three aren't independent. Spin–orbit coupling is left out. Where an element has several sites, members may be on different ones. A value that isn't settled is left out, and the members' own records have further doubts. On 104 measured levels r²SCAN was 14% of the gap off on average, which passed our mark. It missed on 3d metals on a site and in Ge. On 105 measured levels HSE06 was 13% of the gap off on average, which passed our mark. It missed on 3d metals on a site, on interstitials and in Ge. On 98 measured levels DD-RSH-CAM was 16% of the gap off on average, which passed our mark. It missed on 3d metals on a site, on interstitials, in Ge, on single acceptors, on interstitial hydrogen and on 3d metals. The tests of the method as it's run here weren't blind: the calculation, and our rules for which values count, were refined after results on those cases had been seen, though nothing was fitted to them. In earlier blind tests against measurement, all three passed our mark on hydrogen and missed it on single donors, and r²SCAN passed it on 3d metals and missed it on single acceptors. A level in the gap is never negative, so the tally of signs says nothing here."], "members": [{"member": "Ge (Fd-3m)", "r²SCAN": 0.23, "HSE06": 0.23, "DD-RSH-CAM": 0.19}, {"member": "GeTe (R3m)", "note": "None was found in each method."}, {"member": "GeSi3 (P-4m2)", "r²SCAN": 0.58, "HSE06": 0.5, "DD-RSH-CAM": 0.5}, {"member": "GeSi (F-43m)", "r²SCAN": 0.46, "HSE06": 0.44, "DD-RSH-CAM": 0.42}, {"member": "GeSe (Pnma)", "note": "None was found in each method."}, {"member": "Ge4Se3S (P-1)", "note": "None was found in each method."}, {"member": "Ge4SeS3 (P-1)", "note": "None was found in each method."}, {"member": "GeSe2 (I-42d)", "note": "It is (0/−2) in each method.", "r²SCAN+rVV10": 1.28, "HSE06": 1.42, "DD-RSH-CAM": 1.63}, {"member": "GeO2 (P4_2/mnm)", "note": "It isn't settled in r²SCAN.", "HSE06": 0.98, "DD-RSH-CAM": 2.01}], "agreement": {"margin": 0.05, "all methods": {"on_each_member's_sign": {"agree": 5, "disagree": 0}, "on_each_pair's_order": {"agree": 9, "disagree": 1}}, "DD-RSH-CAM against HSE06": {"on_each_member's_sign": {"agree": 5, "disagree": 0}, "on_each_pair's_order": {"agree": 9, "disagree": 1}, "mean_difference": 0.236, "mean_absolute_difference_as_percent_of_the_mean_size": 36.4, "mean_absolute_difference_in_changes_between_members_as_percent_of_their_mean_size": 81.2}, "r²SCAN against HSE06": {"on_each_member's_sign": {"agree": 3, "disagree": 0}, "on_each_pair's_order": {"agree": 3, "disagree": 0}, "mean_difference": 0.0333, "mean_absolute_difference_as_percent_of_the_mean_size": 8.5, "mean_absolute_difference_in_changes_between_members_as_percent_of_their_mean_size": 29.6}}}, {"quantity": "formation energy from the elements at 0 K, with the Fermi level in mid-gap, in eV", "methods_and_checks": ["The guest comes from its element at 0 K, and any atom that it replaces returns to its own, so no compound limits their chemical potentials. The Fermi level is in the middle of HSE06's gap, and each method has its own lowest charge there. The elements have r²SCAN's structures and magnetic orders in each method, but for weak moments and moves worth under 0.05 eV, and any change that r²SCAN found in a larger supercell is added in each. Unless it's noted otherwise, the r²SCAN and rev-vdW-DF2 values are VASP's, shifted by our DFT code's difference from it on single points in r²SCAN. The HSE06 value comes from the same code and supercells as its levels, with no dispersion forces. The rev-vdW-DF2 value comes from single points in VASP on r²SCAN's structures and spins, at each charge within 0.5 eV of the lowest in r²SCAN. HSE06's and rev-vdW-DF2's formation energies haven't been checked against measurements."], "members": [{"member": "Ge (Fd-3m)", "note": "The charge in mid-gap is −1 in r²SCAN, −2 in HSE06, −2 in rev-vdW-DF2.", "r²SCAN": 2.03, "HSE06": 2.33, "rev-vdW-DF2": 1.34}, {"member": "GeTe (R3m)", "r²SCAN+rVV10": -2.95, "HSE06": -2.78, "rev-vdW-DF2": -2.4}, {"member": "GeSi3 (P-4m2)", "r²SCAN": 3.2, "HSE06": 3.43, "rev-vdW-DF2": 2.75}, {"member": "GeSi (F-43m)", "r²SCAN": 3.2, "HSE06": 3.41, "rev-vdW-DF2": 2.58}, {"member": "GeSe (Pnma)", "r²SCAN+rVV10": -3.79, "HSE06": -3.54, "rev-vdW-DF2": -3.21}, {"member": "Ge4Se3S (P-1)", "r²SCAN+rVV10": -3.88, "HSE06": -3.62, "rev-vdW-DF2": -3.26}, {"member": "Ge4SeS3 (P-1)", "r²SCAN+rVV10": -3.98, "HSE06": -3.73, "rev-vdW-DF2": -3.36}, {"member": "GeSe2 (I-42d)", "r²SCAN+rVV10": -1.42, "HSE06": -1.22, "rev-vdW-DF2": -1.36}, {"member": "GeO2 (P4_2/mnm)", "note": "The shift of VASP's values is 0.43 eV downwards.", "r²SCAN": 4.24, "HSE06": 4.13, "rev-vdW-DF2": 4.49}], "agreement": {"margin": 0.1, "all methods": {"on_each_member's_sign": {"agree": 9, "disagree": 0}, "on_each_pair's_order": {"agree": 33, "disagree": 0, "too_close_to_tell": 3}}, "rev-vdW-DF2 against HSE06": {"on_each_member's_sign": {"agree": 9, "disagree": 0}, "on_each_pair's_order": {"agree": 33, "disagree": 0, "too_close_to_tell": 3}, "mean_difference": -0.0933, "mean_absolute_difference_as_percent_of_the_mean_size": 15.8, "mean_absolute_difference_in_changes_between_members_as_percent_of_their_mean_size": 16.3}, "r²SCAN+rVV10 against HSE06": {"on_each_member's_sign": {"agree": 5, "disagree": 0}, "on_each_pair's_order": {"agree": 8, "disagree": 0, "too_close_to_tell": 2}, "mean_difference": -0.226, "mean_absolute_difference_as_percent_of_the_mean_size": 7.6, "mean_absolute_difference_in_changes_between_members_as_percent_of_their_mean_size": 3.9}, "r²SCAN against HSE06": {"on_each_member's_sign": {"agree": 4, "disagree": 0}, "on_each_pair's_order": {"agree": 5, "disagree": 0, "too_close_to_tell": 1}, "mean_difference": -0.157, "mean_absolute_difference_as_percent_of_the_mean_size": 6.4, "mean_absolute_difference_in_changes_between_members_as_percent_of_their_mean_size": 23.1}}}]}